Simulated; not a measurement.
{"step": "cyclo[CH(SiH2)CHCHCHCH]* → (Cp)* + SiH2*", "abbreviations": {"Cp": "cyclopentadienyl, C5H5"}, "face": "TiSi(210)", "about": "Part of a network of reactions for the thermal atomic layer deposition of TiSi on itself. The slab was cut from the crystal at rev-vdW-DF2's lattice (a = 6.520, b = 3.632, c = 4.994 Å), and is 8.2 Å thick, with its lowest 56% of atoms held and Si outermost. In rev-vdW-DF2 it had the lowest surface energy of 38 endings of 9 low-index faces that aren't polar, each in its smallest cell, at chemical potentials midway between those of the film's equilibria with its two neighbouring solids. In rev-vdW-DF2's tests of this slab with Cl, CO and an adatom, a finer k-mesh than the energies' moved an energy of adsorption by up to 0.005 eV (0.3%), a wider cell (where the site was the same) by 0.006 eV (0.4%), and more held layers by 0.03 eV (1.6%), where the percentages are of those energies' mean size.", "method": "Plane-wave PAW DFT in our DFT code. rev-vdW-DF2 made the structures and vibrations, from starts that learned potentials proposed, and r²SCAN+rVV10, optB88-vdW and RPBE are single points on those structures. optB88-vdW is close kin to rev-vdW-DF2, so their agreement shows little, and RPBE has no dispersion, so it binds large fragments too weakly. A star marks what is adsorbed. Each fragment is alone in its cell on a clean face, where a film that grows is crowded and rough. Energies are electronic, with no zero-point energy unless they say so. The slab is Ti32Si32, with its lowest 36 atoms held, in a cell of 0.97 nm² by 25 Å, with a dipole correction. Its k-mesh is 2×2 shifted for structures and 3×3 shifted for energies, which are extrapolated from a Gaussian smearing of 0.2 eV. Each energy had a search for lower electronic states. rev-vdW-DF2's also tested for a magnet, and the other methods have spin only where it found one. Wavenumbers are with the slab held still, so by the reduced mass the stretch of a bond to one of its atoms is too low, by up to about half where that atom is much the lighter. Reactants and products are each at their lowest found, and apart, from runs that aren't among those timed here. Atoms count as bonded within 1.22 times the sum of their covalent radii plus 0.1 Å, and hollows of different stacking aren't told apart.", "search": "The learned potential PET-MAD began 18 scans and 40 guesses with the bonds half made, and refined the lowest, which it also tried at 24 other places. Another learned potential climbed from 32 copies of the lowest tops. DFT tried 3 of the lowest paths, and a lower one may exist. Moves between sites and conformers are taken to be faster than the step. One calculator jumped between all these structures, which is the likely cause of any warning on its trajectory's energy.", "known_errors": ["Against 15 barriers of small molecules on Ru, Rh, Ir and NiAl, derived from measurements (three are those of functionals that match molecular beams, one of them RPBE), the mean absolute error was 0.41 eV (46% of the mean size) in rev-vdW-DF2, 0.50 (55%) in r²SCAN+rVV10, 0.35 (39%) in optB88-vdW and 0.16 (18%) in RPBE. On average rev-vdW-DF2 put the 7 from the gas 0.56 eV (77%) too low, the 5 splittings on the surface 0.29 eV (31%) too low and the 3 recombinations 0.28 eV (22%) too high. In rev-vdW-DF2, 29 differences between them of over 0.2 eV (0.87 on average) were 58% off, and 86% had the right sign. So rev-vdW-DF2 missed our pass mark (0.2 eV and 25%, with differences under 50% off and 85% right in sign). RPBE met it. Trends between faces are barely tested. No measured case had a halogen, a precursor or a large ligand, or was on Mo or a silicide.", "A random 162 steps were searched again on PET-MAD alone, about three times as hard and from another seed. In rev-vdW-DF2 its top was over 0.1 eV lower (about 14% of a typical barrier) in 24, and that much higher in 11. Only 10 of the lower ones were converged saddles that lead to the products, and those were at most 0.5 eV lower.", "As a test of the program alone, VASP made r²SCAN+rVV10 single points on the same structures for 1099 steps of smaller fragments without spin. Its barriers differed from our DFT code's by a mean 0.004 eV (0.6% of their mean size), and by at most 0.03."], "outcome": "The top is a saddle that was converged on DFT's forces, with a negative curvature along its mode. DFT relaxations from its two sides gave the structures before and after it. Those could stop at 0.05 eV/Å, so either may be a shelf and no true minimum. The saddle's mode hardly changes the reacting Si–C distance, so it's mainly another motion, such as a turn, a slide or an approach to the slab.", "top_above_the_reactants_eV": {"rev-vdW-DF2": 0.49, "r²SCAN+rVV10": 0.63, "optB88-vdW": 0.47, "RPBE": 0.56, "range": "0.16 eV, 30% of their mean size (0.16 eV without RPBE)"}, "reaction_energy_eV": {"rev-vdW-DF2": -0.55, "r²SCAN+rVV10": -0.46, "optB88-vdW": -0.55, "RPBE": -0.49, "range": "0.09 eV, 18% of their mean size (0.09 eV without RPBE)", "signs": "agree"}, "rates": {"about": "By transition-state theory, at kT/h over the highest in free energy of the top and the two sides, with no tunnelling, diffusion or count of equivalent paths. Where two fragments meet, a constant is per site, and is to be multiplied by both coverages. The adsorbate's atoms vibrate harmonically on a rigid slab, with imaginary modes and those under 50 cm⁻¹ raised to that, which understates the entropy of what is loosely bound.", "°C": [200, 300, 400], "forward": {"rev-vdW-DF2_zero_point_change_to_the_top_eV": -0.02, "rev-vdW-DF2_prefactor_over_the_top_at_300_°C_per_s": "3.3e+12", "log10_rate_constant_per_s": {"rev-vdW-DF2": [7.6, 8.5, 9.1], "r²SCAN+rVV10": [6.0, 7.2, 8.0], "optB88-vdW": [7.8, 8.6, 9.3], "RPBE": [6.8, 7.8, 8.6], "range": [1.8, 1.4, 1.3], "range_without_RPBE": [1.8, 1.4, 1.3]}}, "backward": {"rev-vdW-DF2_zero_point_change_to_the_top_eV": -0.05, "rev-vdW-DF2_prefactor_over_the_top_at_300_°C_per_s": "4.3e+12", "log10_rate_constant_per_s": {"rev-vdW-DF2": [2.1, 3.9, 5.2], "r²SCAN+rVV10": [1.5, 3.4, 4.8], "optB88-vdW": [2.3, 4.1, 5.4], "RPBE": [1.9, 3.8, 5.1], "range": [0.8, 0.7, 0.6], "range_without_RPBE": [0.8, 0.7, 0.6]}}}, "in_rev-vdW-DF2": {"apart": {"cyclo[CH(SiH2)CHCHCHCH]*": "Si to 1 Si and 2 Ti; H to 1 Ti", "(Cp)*": "C to 1 Ti (×5)", "SiH2*": "Si to 1 Si and 2 Ti; H to 1 Ti"}, "along_the_path": {"before": {"eV_against_the_top_on_the_structures_mesh": -0.35, "parting_Si1–C4_Å": 2.03, "bonded": "Si to 1 Si and 2 Ti; H to 1 Ti; C to 1 Ti"}, "top": {"eV_against_the_top_on_the_structures_mesh": 0.0, "parting_Si1–C4_Å": 2.09, "bonded": "Si to 1 Si and 2 Ti; H to 1 Ti; C to 1 Ti (×2)"}, "after": {"eV_against_the_top_on_the_structures_mesh": -0.96, "parting_Si1–C4_Å": 3.47, "bonded": "Si to 1 Si and 2 Ti; H to 1 Ti; C to 1 Ti (×5)"}}, "at_the_top": {"bonds_to_the_slab_Å": {"Si1–Ti(s)": [2.55, 2.8], "Si1–Si(s)": [2.92], "H2–Ti(s)": [2.05], "C10–Ti(s)": [2.4], "C12–Ti(s)": [2.61]}, "own_bonds_Å": {"Si1–H2": 1.59, "Si1–H3": 1.51, "Si1–C4": 2.09, "C4–C6": 1.47, "C6–C8": 1.39, "C8–C10": 1.44, "C4–C12": 1.48, "C10–C12": 1.4}, "bader_charge_e": -0.62, "bader_charges_e": {"Si1": 1.35, "C4": -0.46, "C6": -0.06, "C8": -0.1, "C10": -0.18, "C12": -0.14}, "work_function_eV": {"clean": 4.59, "with_it": 4.03}, "d_band_centre_of_the_bonded_atoms_when_clean_eV": 1.03, "largest_move_of_a_slab_atom_Å": 0.46, "wavenumbers_cm-1": "66i 77 87 124 174 195 223 245 275 452 557 598 679 705 731 761 796 808 823 856 885 964 972 1038 1047 1061 1084 1196 1263 1352 1382 1441 1631 2034 2940 3112 3120 3130 3135", "structure_Å": "Si1 0.00 0.00 1.52; H2 -0.55 -1.49 1.65; H3 1.02 -0.03 2.64; C4 -1.46 0.98 2.65; H5 -1.21 0.36 3.53; C6 -1.14 2.41 2.78; H7 -0.14 2.81 2.99; C8 -2.27 3.17 2.51; H9 -2.32 4.26 2.52; C10 -3.38 2.28 2.26; H11 -4.42 2.58 2.18; C12 -2.89 0.97 2.31; H13 -3.50 0.07 2.39; Ti(s) 0.43 0.84 -0.84; Ti(s) -0.22 -2.15 -0.26; Si(s) 2.14 -1.24 -0.02; Ti(s) -2.49 2.17 0.04"}}, "run_times": ["a search for a fragment's poses with the learned potential PET-MAD (77 atoms): 665 s on 16 vCPUs (Intel Xeon).", "a search for a step's saddles with the learned potential PET-MAD (77 atoms): 1,552 s on 16 vCPUs (Intel Xeon).", "rev-vdW-DF2 search for a saddle and its ends in our DFT code, with the learned potential PET-MAD choosing the steps, 4 runs (77 atoms): 306 to 1,953 s each on 16 vCPUs (AMD EPYC, Intel Xeon).", "rev-vdW-DF2 relaxation of a slab in our DFT code (64 atoms): 52 s on 16 vCPUs (Intel Xeon).", "rev-vdW-DF2 single point on a slab in our DFT code, with a search for lower electronic states, 3 runs (64 to 77 atoms): 60 to 242 s each on 16 vCPUs (AMD EPYC, Intel Xeon).", "r²SCAN+rVV10 single point on a slab in our DFT code, with a search for lower electronic states, 2 runs (64 to 77 atoms): 107 to 346 s each on 16 vCPUs (AMD EPYC, Intel Xeon).", "optB88-vdW single point on a slab in our DFT code, with a search for lower electronic states, 2 runs (64 to 77 atoms): 26 to 72 s each on 16 vCPUs (AMD EPYC, Intel Xeon).", "RPBE single point on a slab in our DFT code, with a search for lower electronic states, 2 runs (64 to 77 atoms): 32 to 49 s each on 16 vCPUs (Intel Xeon).", "searches for saddles and their ends with a learned potential, and not DFT (77 atoms): 34 s on one shared H100.", "rev-vdW-DF2 force constants of an adsorbate by finite differences in our DFT code, 3 runs (77 atoms): 274 to 396 s each on 16 vCPUs (AMD EPYC, Intel Xeon)."]}